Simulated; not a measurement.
{"series": "Au on C's site in 3C-SiC, at each charge, as a scatterer of heat", "what_changes": "the charge", "about": "These values are gathered from the members' own records, and the series may have further members that aren't given here. A pair of members is compared in the methods that have both. The methods disagree on it if two put it in opposite orders, each by more than any stated margin, and it's otherwise too close to tell if one is within that margin. Signs are counted likewise. A percentage is null where the mean size is within the margin. Agreement between methods doesn't show that they're right.", "quantities": [{"quantity": "the thermal resistivity that 1e20 defects per cm³ add at 300 K, in m K/kW", "methods_and_checks": ["Each value is from VASP's force constants in that method, our T-matrix for one defect, and phono3py's Boltzmann equation, with our own sum over the three lowest branches. HSE06 and PBEsol take part of their force constants from r²SCAN, so the three aren't independent. Scattering by free carriers is left out, and for dopants that give them the measured added resistivity is typically four times r²SCAN's. For other impurities r²SCAN's is typically off by a factor of 1.6, either way. Both missed our pass mark of 1.5. Defects nearly always lower the conductivity, so the tally of signs says little here."], "members": [{"member": "a charge of +3", "r²SCAN": 4.82, "HSE06": 4.68, "PBEsol": 4.92}, {"member": "a charge of +2", "note": "It's rough in r²SCAN, for a reason that its own record gives.", "r²SCAN": 6.04}, {"member": "a charge of +1", "note": "It's rough in r²SCAN and HSE06, for a reason that its own record gives.", "r²SCAN": 5.78, "HSE06": 5.77}], "agreement": {"all methods": {"on_each_member's_sign": {"agree": 2, "disagree": 0}, "on_each_pair's_order": {"agree": 1, "disagree": 0}}, "HSE06 against r²SCAN": {"on_each_member's_sign": {"agree": 2, "disagree": 0}, "on_each_pair's_order": {"agree": 1, "disagree": 0}, "mean_difference": -0.075, "mean_absolute_difference_as_percent_of_the_mean_size": 1.4, "mean_absolute_difference_in_changes_between_members_as_percent_of_their_mean_size": 13.5}}}, {"quantity": "the fall in the conductivity, as a mean over directions, at 300 K with 1e20 defects per cm³, in per cent", "methods_and_checks": ["Each value is from VASP's force constants in that method, our T-matrix for one defect, and phono3py's Boltzmann equation, with our own sum over the three lowest branches. HSE06 and PBEsol take part of their force constants from r²SCAN, so the three aren't independent. Scattering by free carriers is left out, and for dopants that give them the measured added resistivity is typically four times r²SCAN's. For other impurities r²SCAN's is typically off by a factor of 1.6, either way. Both missed our pass mark of 1.5. Defects nearly always lower the conductivity, so the tally of signs says little here."], "members": [{"member": "a charge of +3", "r²SCAN": 69.7, "HSE06": 70.7, "PBEsol": 69.5}, {"member": "a charge of +2", "note": "It's rough in r²SCAN, for a reason that its own record gives.", "r²SCAN": 74.2}, {"member": "a charge of +1", "note": "It's rough in r²SCAN and HSE06, for a reason that its own record gives.", "r²SCAN": 73.4, "HSE06": 74.9}], "agreement": {"margin": 1.0, "all methods": {"on_each_member's_sign": {"agree": 2, "disagree": 0}, "on_each_pair's_order": {"agree": 1, "disagree": 0}}, "HSE06 against r²SCAN": {"on_each_member's_sign": {"agree": 2, "disagree": 0}, "on_each_pair's_order": {"agree": 1, "disagree": 0}, "mean_difference": 1.25, "mean_absolute_difference_as_percent_of_the_mean_size": 1.7, "mean_absolute_difference_in_changes_between_members_as_percent_of_their_mean_size": 13.5}}}, {"quantity": "the guest's mean stiffness against being moved alone, as a change in per cent from that of the atom that it replaces", "methods_and_checks": ["Each value is from VASP's force constants in that method, our T-matrix for one defect, and phono3py's Boltzmann equation, with our own sum over the three lowest branches. HSE06 and PBEsol take part of their force constants from r²SCAN, so the three aren't independent. Scattering by free carriers is left out, and for dopants that give them the measured added resistivity is typically four times r²SCAN's. For other impurities r²SCAN's is typically off by a factor of 1.6, either way. Both missed our pass mark of 1.5."], "members": [{"member": "a charge of +3", "r²SCAN": -32.0, "HSE06": -38.0, "PBEsol": -34.0}, {"member": "a charge of +2", "note": "It's rough in r²SCAN, for a reason that its own record gives.", "r²SCAN": -31.0}, {"member": "a charge of +1", "note": "It's rough in r²SCAN and HSE06, for a reason that its own record gives.", "r²SCAN": -33.0, "HSE06": -36.0}], "agreement": {"margin": 2.0, "all methods": {"on_each_member's_sign": {"agree": 2, "disagree": 0}, "on_each_pair's_order": {"agree": 0, "disagree": 0, "too_close_to_tell": 1}}, "HSE06 against r²SCAN": {"on_each_member's_sign": {"agree": 2, "disagree": 0}, "on_each_pair's_order": {"agree": 0, "disagree": 0, "too_close_to_tell": 1}, "mean_difference": -4.5, "mean_absolute_difference_as_percent_of_the_mean_size": 13.8, "mean_absolute_difference_in_changes_between_members_as_percent_of_their_mean_size": null}}}]}